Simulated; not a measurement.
{"material": "Zr2Al", "structure_type": "space group I4/mcm", "space_group": "I4/mcm (140)", "method": "Plane-wave PAW DFT, on a perfect, fully ordered crystal. r²SCAN, PBEsol and RPBE each relaxed it at 0 K within its space group, and searched its primitive cell for a lower electronic or magnetic state. Each keeps its own lattice. The main method is r²SCAN, whose lattice and moments any further method takes, with no such search. Spin–orbit coupling is left out unless it's named. The linearised Boltzmann equation was solved with harmonic phonons and their couplings from density-functional perturbation theory. It leaves out thermal expansion, anharmonicity, defects, and scattering by other electrons or by spins. A mean resistivity is that of the mean conductivity. A mean free path is the Fermi surface's ρλ over the resistivity, unless it's weighted by the current.", "lab_check": "This method missed its lab check. At room temperature the main method differed from the measured phonon-limited resistivities of 10 compounds by a factor of 1.6 on average (7 too low). Studies of one compound can differ by 70%. It differed from 16 less certain values, most of which include defects' resistance, by a factor of 1.9 on average (15 too low).", "conventional_cell_by_method": {"r²SCAN": {"a_A": 6.831, "c_A": 5.4089}, "PBEsol": {"a_A": 6.7804, "c_A": 5.3187}, "RPBE": {"a_A": 6.9035, "c_A": 5.4195}}, "primitive_cell_in_r²SCAN": {"vectors_A": [[-3.4155, 3.4155, 2.7044], [3.4155, -3.4155, 2.7044], [3.4155, 3.4155, -2.7044]], "fractional_sites": [["Zr", 0.6515, 0.1515, 0.8031], ["Zr", 0.3485, 0.8485, 0.1969], ["Zr", 0.1515, 0.3485, 0.5], ["Zr", 0.8485, 0.6515, 0.5], ["Al", 0.25, 0.25, 0.0], ["Al", 0.75, 0.75, 0.0]]}, "doubts": ["Some of these results are doubtful; see the notes after them."], "by_method": {"r²SCAN": {"resistivity_uohm_cm": {"295 K": {"along a": 52.2, "along c": 31.8, "mean": 43.0}, "373 K": {"along a": 66.9, "along c": 41.4, "mean": 55.5}, "673 K": {"along a": 124.0, "along c": 79.9, "mean": 105.0}}, "at_295_K": {"mean_free_path_nm": {"along a": 2.93, "along c": 3.04}, "current_weighted_mean_free_path_nm": {"along a": 3.17, "along c": 3.48}}, "on_the_0_K_Fermi_surface": {"electron_phonon_coupling": 0.548, "transport_coupling": {"along a": 0.553, "along c": 0.592}, "log_mean_phonon_meV": 15.3, "squared_plasma_energy_eV2": {"along a": 11.5, "along c": 19.8}}}, "PBEsol": {"resistivity_uohm_cm": {"295 K": {"along a": 60.4, "along c": 36.1, "mean": 49.3}, "373 K": {"along a": 77.0, "along c": 46.6, "mean": 63.2}, "673 K": {"along a": 140.0, "along c": 88.3, "mean": 117.0}}, "at_295_K": {"mean_free_path_nm": {"along a": 2.38, "along c": 2.53}, "current_weighted_mean_free_path_nm": {"along a": 2.65, "along c": 2.97}}, "on_the_0_K_Fermi_surface": {"electron_phonon_coupling": 0.635, "transport_coupling": {"along a": 0.593, "along c": 0.642}, "log_mean_phonon_meV": 13.3, "squared_plasma_energy_eV2": {"along a": 10.9, "along c": 19.0}}}, "RPBE": {"resistivity_uohm_cm": {"295 K": {"along a": 60.4, "along c": 35.9, "mean": 49.2}, "373 K": {"along a": 77.6, "along c": 46.5, "mean": 63.4}, "673 K": {"along a": 144.0, "along c": 89.8, "mean": 120.0}}, "at_295_K": {"mean_free_path_nm": {"along a": 2.49, "along c": 2.58}, "current_weighted_mean_free_path_nm": {"along a": 2.72, "along c": 3.04}}, "on_the_0_K_Fermi_surface": {"electron_phonon_coupling": 0.578, "transport_coupling": {"along a": 0.561, "along c": 0.62}, "log_mean_phonon_meV": 13.7, "squared_plasma_energy_eV2": {"along a": 10.2, "along c": 18.4}}}, "r²SCAN with spin–orbit coupling": {"resistivity_uohm_cm": {"295 K": {"along a": 52.6, "along c": 31.9, "mean": 43.3}, "373 K": {"along a": 67.4, "along c": 41.5, "mean": 55.8}, "673 K": {"along a": 125.0, "along c": 80.2, "mean": 105.0}}, "at_295_K": {"mean_free_path_nm": {"along a": 2.93, "along c": 3.03}, "current_weighted_mean_free_path_nm": {"along a": 3.17, "along c": 3.47}}, "on_the_0_K_Fermi_surface": {"electron_phonon_coupling": 0.547, "transport_coupling": {"along a": 0.553, "along c": 0.592}, "log_mean_phonon_meV": 15.3, "squared_plasma_energy_eV2": {"along a": 11.4, "along c": 19.7}}}}, "mean_resistivity_at_295_K": {"range_across_methods_as_percent_of_their_mean": 14.0, "over_copper's_in_the_same_functional": {"r²SCAN": 25.9, "PBEsol": 30.4, "RPBE": 26.4, "r²SCAN with spin–orbit coupling": 26.1}}, "convergence_in_r²SCAN_at_295_K": {"meshes": {"electrons": [15, 15, 15], "phonons": [3, 3, 3], "scattering": [16, 16, 16]}, "compared_with": "only a scattering mesh of half the divisions", "largest_change_of_the_resistivity_along_an_axis_percent": -0.3}, "notes_on_the_results": {"doubts": ["By 673 K its mean free path is as short as 1 nm, or a few atomic spacings, where the Boltzmann equation is unreliable."]}, "run_times": ["r²SCAN relaxation of the crystal, with a search for lower electronic states, in the DFT code (6 atoms): 357 s on 32 vCPUs (Intel Xeon).", "PBEsol relaxation of the crystal, with a search for lower electronic states, in the DFT code (6 atoms): 128 s on 32 vCPUs (Intel Xeon).", "RPBE relaxation of the crystal, with a search for lower electronic states, in the DFT code (6 atoms): 115 s on 32 vCPUs (Intel Xeon).", "r²SCAN phonons and phonon-limited resistivity, in the DFT code (6 atoms): 89 s on one H100.", "PBEsol phonons and phonon-limited resistivity, in the DFT code, 2 runs (6 atoms): 1,036 to 1,385 s each on 32 vCPUs (AMD EPYC 9755, Intel Xeon).", "RPBE phonons and phonon-limited resistivity, in the DFT code, 2 runs (6 atoms): 88 to 102 s each on one H100.", "r²SCAN with spin–orbit coupling phonons and phonon-limited resistivity, in the DFT code (6 atoms): 6,857 s on 32 vCPUs (Intel Xeon).", "r²SCAN phonons and phonon-limited resistivity, in the DFT code (6 atoms): 1,527 s on 32 vCPUs (Intel Xeon).", "r²SCAN with spin–orbit coupling phonons and phonon-limited resistivity, in the DFT code (6 atoms): 228 s on one H100."]}